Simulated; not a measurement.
{"formula": "Sr2PdPt2", "space_group": "C2/c", "property": "electric field gradients and quadrupole couplings", "method": {"name": "r²SCAN", "program": "our DFT code", "known_error": "These runs use's own PAW data, which differ from the ground state's."}, "notes": ["The gradients are for atoms at rest. Vzz is the tensor's principal value of largest size. A coupling is the size of eQVzz/h, for the isotope's tabulated quadrupole moment Q (Stone, IAEA, INDC(NDS)-0833, 2021).", "Spin–orbit coupling is left out, which can move the gradients at and beside Pt. In our tests it moved some heavy elements' by next to nothing, and Bi's in Bi₂Se₃ by over half.", "We haven't compared a gradient at Pt with measurement, so the known error doesn't cover it."], "caution": "Some of these results are doubtful; see the notes after them.", "values": {"sites": {"Sr": {"Vzz_1e21_V_per_m2": 5.69, "asymmetry": 0.65, "isotope": "87Sr", "quadrupole_coupling_size_MHz": 42.0, "highest_NQR_line_MHz": 6.75}, "Pd": {"Vzz_1e21_V_per_m2": -6.75, "asymmetry": 0.27, "isotope": "105Pd", "quadrupole_coupling_size_MHz": 108, "highest_NQR_line_MHz": 31.9}, "Pt": {"Vzz_1e21_V_per_m2": 27.1, "asymmetry": 0.84, "Vzz_axis": "at 89° to its shortest bond (to Pd)"}}}, "structure": {"cell": {"a": 9.616, "b": 5.745, "c": 8.606, "beta": 103.23}, "sites": [["Sr", "8f", 0.1516, 0.1361, 0.1546], ["Pd", "4e", 0, 0.6398, 0.25], ["Pt", "8f", 0.1298, 0.368, 0.5046]], "relaxed_in": "r²SCAN", "starting_structure": "a calculated one from the Alexandria database"}, "ground_state": {"method": "r²SCAN", "program": "our DFT code", "energy_above_hull_meV_per_atom": 56, "magnetic_order": "none"}, "notes_on_the_results": {"notes": ["By Löwdin's projections in our DFT code, Pt's d orbitals hold 9.13 electrons, and dxy + dx²−y² − (dxz + dyz)/2 − dz² is −0.12, with z along the axis of Vzz. These counts move charge from anions to cations, so they compare only between sites with like neighbours, and to about 0.03 electron. A positive imbalance makes Vzz more positive, but uneven p orbitals, which aren't counted, often outweigh it.", "The gradient at Pd and Pt is what is left of large parts that cancel. In our repeats of gradients over 0.3 × 10²¹ V/m² that passed our other checks, our DFT code's and VASP's sizes differed by over a quarter at 3 of 36 sites of Pd.", "At Sr and Pd, a coarser mesh of k-points may change the gradient by up to a quarter, or by 0.04 × 10²¹ V/m² where it is small.", "Where the asymmetry is near 1, Vzz's sign and axis say little.", "The remaining notes are on the crystal's structure and ground state.", "Another structure of this formula, one from Alexandria in space group Immm, lies 41 meV per atom below the crystal."]}, "run_times": {"this_property": ["Our DFT code, r²SCAN single point with electric field gradients (10 atoms, 1,800 k-points): 1.8 min on 16 vCPUs (Intel Xeon).", "Our DFT code, r²SCAN single point with electric field gradients on a coarser k-mesh as a check (10 atoms, 864 k-points): 2.2 min on 4 vCPUs (Intel Xeon).", "Our DFT code, r²SCAN single point (10 atoms, 405 k-points): 11 s on 16 vCPUs (AMD EPYC).", "Together these used 41 vCPU-minutes."]}}